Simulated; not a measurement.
{"formula": "SrAu2Zn3", "space_group": "P6/mmm", "property": "relaxed structure and formation energy", "method": {"name": "r²SCAN", "program": "dft", "known_error": "On alloys and other crystals with few anions or none in our tests, it missed measured formation enthalpies by 0.05 eV per atom and volumes by 1.5% on average. Its competing phases and elements may have used any of our builds. Put on one zero, their energies agreed within 0.13 meV per atom in nine of ten, but about one magnetic run in fifty ended in another state."}, "notes": ["A learned potential took the relaxation's first steps, and DFT finished it. No distortion of lower symmetry was looked for, except any that an order of spins or orbitals brings, so the crystal may be unstable against one.", "The values with spin–orbit coupling rest on a further run, with no atom moved. All the others leave it out.", "The hull is built from a list of measured and predicted phases of these elements, in the same method. Most of those were relaxed by a learned potential and then loosely by DFT, which in a few left the potential's cell as it was.", "In our tests the cohesive energies of 22 transition metals missed by 0.4 eV per atom on average, and a compound carries its elements' errors in proportion.", "The states at the Fermi level are averaged over about 0.1 eV.", "The formation energy is relative to fcc Sr (ferromagnetic in r²SCAN, unlike the real metal; the moments lower that metal by about 8 meV per Sr atom), fcc Au and hcp Zn.", "Our list of phases has no other structure of this formula, so none was compared."], "structure": {"cell": {"a": 5.572, "c": 4.337}, "sites": [["Sr", "1a", 0, 0, 0], ["Au", "2c", "1/3", "2/3", 0], ["Zn", "3g", 0.5, 0, 0.5]], "relaxed_in": "r²SCAN", "before_relaxation": {"source": "a calculated one from the Alexandria database", "space_group": "P6/mmm", "cell": {"a": 5.612, "c": 4.425}, "sites": [["Sr", "1a", 0, 0, 0], ["Au", "2c", "1/3", "2/3", 0], ["Zn", "3g", 0.5, 0, 0.5]]}}, "values": {"formation_energy_eV_per_atom": -0.455, "energy_above_hull_meV_per_atom": 31, "cohesive_energy_eV_per_atom": 2.63, "band_gap_eV": 0.0, "states_at_fermi_level_per_eV_per_atom": 0.41, "unenhanced_sommerfeld_coefficient_mJ_per_K2_per_mol_of_atoms": 0.96, "density_g_per_cm3": 9.65, "volume_Å3_per_atom": 19.43, "magnetic_order": "none", "formation_energy_with_spin_orbit_eV_per_atom": -0.463, "band_gap_with_spin_orbit_eV": 0.0, "states_at_fermi_level_with_spin_orbit_per_eV_per_atom": 0.41, "dimensions_of_bonding": 3, "is_polar": false, "nearest_neighbours_Å": {"Au–Zn": 2.7, "Sr–Au": 3.22}, "neighbours": {"Sr": "6 Au at 3.22 Å and 12 Zn at 3.53 Å", "Au": "6 Zn at 2.70 Å, 3 Au at 3.22 Å and 3 Sr at 3.22 Å", "Zn": "4 Au at 2.70 Å, 4 Zn at 2.79 Å and 4 Sr at 3.53 Å [icosahedron]"}, "lowest_mixture_of_other_formulas": [{"formula": "SrAu2Zn2", "space_group": "I4/mmm", "share_of_atoms": 0.739, "formation_energy_eV_per_atom": -0.558, "structure_is_from": "OQMD"}, {"formula": "SrAu4Zn9", "space_group": "I4/mcm", "share_of_atoms": 0.132, "formation_energy_eV_per_atom": -0.346, "structure_is_by_analogy": true}, {"formula": "Sr4Zn51", "space_group": "R-3", "share_of_atoms": 0.129, "formation_energy_eV_per_atom": -0.219, "structure_is_from": "the Materials Project"}], "energy_above_that_mixture_meV_per_atom": 31}, "notes_on_the_results": {"notes": ["The relaxed crystal is itself among the listed phases, one from Alexandria.", "No lower state came from starting with parallel spins."]}, "run_times": {"relaxation_and_ground_state": ["The learned potential PET-MAD, first guess at the structure, which DFT may not use (6 atoms): 9 s on 4 vCPUs (AMD EPYC).", "r²SCAN single point, 5 runs (6 atoms): from 4 s (392 k-points, light settings) to 13 s (392 k-points, spin-polarised, light settings) on 4 vCPUs, summing to 44 s.", "r²SCAN relaxation, 2 runs (6 atoms, 4 steps): 7 s (441 k-points) and 24 s (972 k-points) on 4 vCPUs (Intel Xeon).", "r²SCAN single point with band energies (6 atoms, 441 k-points, bands at 166 k-points): 8 s on 4 vCPUs (Intel Xeon 6975P-C).", "r²SCAN single point with density of states (6 atoms, 189 k-points, 1,512-point k-mesh for the density of states): 9 s on 4 vCPUs (Intel Xeon 6975P-C).", "r²SCAN+SOC single point with density of states (6 atoms, 189 k-points, 1,512-point k-mesh for the density of states): 18 s on 4 vCPUs (AMD EPYC 9R45).", "Together these used 7.9 vCPU-minutes."]}}